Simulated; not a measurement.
{"formula": "Ag6Zn2In", "space_group": "C2/c", "property": "orbital make-up of the electronic states", "method": {"name": "r²SCAN, with Löwdin's projections of the states", "program": "our DFT code", "known_error": "In our tests on 61 crystals, our DFT code and VASP agreed within 0.05 eV on a centre and 1 point on a share nine times in ten, but another choice of orbitals often changes a share by 10 to 60% of itself, and typically moves a centre by 0.1 eV, or by 0.3 for an early metal's d and 0.7 for a metal's p."}, "notes": ["Our DFT code projects the states on free atoms' orbitals, made orthogonal by Löwdin's method, and our own script averages over energy, so counts and shares are approximate.", "A shell's centre is the mean energy of the middle 80% of its filled states, over all its element's atoms, and its marks are the means around their 10% and 90% points. Its count includes its share of the bonds, so a formally empty shell has one too.", "In our tests against measurement (in arXiv:1505.05245 and arXiv:2007.11150), r²SCAN put the d states of Zn and Cd 1.6 to 3.2 eV too high.", "Energies are from the Fermi level, and states are counted down to −12 eV, or −17 for Zn 3d, In 5s and In 5p. A shell may have gaps between its marks, so its centre is a mean and needn't be a level. Weight in a distant band can pull a mark far out, and the centre too.", "Densities of states are of both spins, and are converged to about 5%, except beside narrow peaks and in dips. Those at the Fermi level are averaged over about 0.1 eV, so beside a steep edge they take in its tail.", "These states are calculated without spin–orbit coupling, which would split In 5p."], "caution": "Some of these results are doubtful; see the notes after them.", "values": {"filled_shells": {"Ag 4d": {"electrons_per_atom": 9.8, "centre_eV": -5.2, "lower_mark_eV": -6.4, "upper_mark_eV": -4.0}, "Zn 3d": {"electrons_per_atom": 10.0, "centre_eV": -7.78, "lower_mark_eV": -7.9, "upper_mark_eV": -7.0}, "In 5s": {"electrons_per_atom": 1.4, "centre_eV": -5.91, "lower_mark_eV": -8.7, "upper_mark_eV": -1.3}, "In 5p": {"electrons_per_atom": 2.7, "centre_eV": -3.41, "lower_mark_eV": -7.0, "upper_mark_eV": -0.6}}, "states_at_the_fermi_level_per_eV_per_atom": 0.25, "mean_states_per_eV_per_atom_in_ranges_from_the_fermi_level": {"−1.5 to 0 eV": 0.26, "−0.3 to 0 eV": 0.25, "0 to 0.3 eV": 0.24, "0 to 1.5 eV": 0.25}, "shares_at_the_fermi_level_percent": {"In 5p": 19, "Ag 4d": 10, "In 5s": 5, "the rest": 65}, "states_at_the_fermi_level_per_eV_per_atom_of_its_element": {"Ag 4d": 0.039, "Zn 3d": 0.004, "In 5s": 0.12, "In 5p": 0.42}}, "structure": {"cell": {"a": 13.249, "b": 9.623, "c": 4.9, "beta": 97.6}, "sites": [["Ag", "8f", 0.0579, 0.118, 0.0267], ["Ag", "8f", 0.1203, 0.366, 0.3031], ["Ag", "8f", 0.2291, 0.3748, 0.8451], ["Zn", "8f", 0.165, 0.1235, 0.5914], ["In", "4e", 0, 0.6247, 0.25]], "relaxed_in": "r²SCAN", "starting_structure": "a calculated one from the Alexandria database"}, "ground_state": {"method": "r²SCAN", "program": "our DFT code", "energy_above_hull_meV_per_atom": 47, "magnetic_order": "none"}, "notes_on_the_results": {"notes": ["Within 1.5 eV of the Fermi level the density of states, per eV and atom and averaged over about 0.1 eV, is highest (0.31) at the lower end of that range. Within 1.5 eV of the Fermi level it is lowest (0.22) at −0.90 eV.", "The rest of the states lies in shells that aren't named, such as most elements' outer s, or in no orbital, as between the atoms. At the Fermi level it is so large that the named shells are a poor description. Most metals' empty p shells aren't projected on, so their neighbours' counts and shares take in part of that weight."]}, "run_times": {"this_property": ["Our DFT code, r²SCAN single point with density of states (18 atoms, 175 k-points, 1,134-point k-mesh for the density of states): 1.8 min on 16 vCPUs (Intel Xeon)."]}}